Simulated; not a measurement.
{"formula": "Pt8As", "space_group": "I4/mmm", "property": "relaxed structure and formation energy", "method": {"name": "r²SCAN", "program": "our DFT code", "known_error": "On alloys and other crystals with few anions or none in our tests, it missed measured formation enthalpies by 0.05 eV per atom and volumes by 1.5% on average. Its competing phases and elements may have used any of our builds. Put on one zero, their energies agreed within 0.13 meV per atom in nine of ten, but about one magnetic run in fifty ended in another state."}, "notes": ["A learned potential took the relaxation's first steps, and DFT finished it. No distortion of lower symmetry was looked for, except any that an order of spins or orbitals brings, so the crystal may be unstable against one.", "The values with spin–orbit coupling rest on a further run, with no atom moved. All the others leave it out. In our tests on six compounds, our DFT code and VASP differed by 0.01 eV per atom on average in the coupling's effect on the formation energy.", "The hull is built from a list of measured and predicted phases of these elements, in the same method. Most of those were relaxed by a learned potential and then loosely by DFT, which in a few left the potential's cell as it was.", "In our tests the cohesive energies of 22 transition metals missed by 0.4 eV per atom on average, and a compound carries its elements' errors in proportion.", "The states at the Fermi level are averaged over about 0.1 eV.", "A label such as Pt1 counts that element's sites, in the structure's order.", "The formation energy is relative to fcc Pt and black As (not its usual form).", "Our list of phases has no other structure of this formula, so none was compared."], "values": {"formation_energy_eV_per_atom": -0.005, "energy_above_hull_meV_per_atom": 99, "cohesive_energy_eV_per_atom": 5.37, "band_gap_eV": 0.0, "states_at_fermi_level_per_eV_per_atom": 1.03, "unenhanced_sommerfeld_coefficient_mJ_per_K2_per_mol_of_atoms": 2.44, "density_g_per_cm3": 19.6, "volume_Å3_per_atom": 15.4, "magnetic_order": "none", "formation_energy_with_spin_orbit_eV_per_atom": 0.013, "band_gap_with_spin_orbit_eV": 0.0, "states_at_fermi_level_with_spin_orbit_per_eV_per_atom": 1.0, "dimensions_of_bonding": 3, "is_polar": false, "nearest_neighbours_Å": {"Pt–As": 2.78, "Pt–Pt": 2.78}, "neighbours": {"Pt1": "10 Pt (6 at 2.78 and 4 at 2.81 Å) and 2 As at 2.78 Å", "Pt2": "1 As at 2.78 Å and 11 Pt at 2.78 to 2.82 Å", "As": "12 Pt at 2.78 Å [AsPt₁₂ cuboctahedron]"}, "lowest_mixture_of_other_formulas": [{"formula": "Pt", "share_of_atoms": 0.611}, {"formula": "Pt5As2", "space_group": "C2/c", "share_of_atoms": 0.389, "formation_energy_eV_per_atom": -0.269, "structure_is_by_analogy": true}], "energy_above_that_mixture_meV_per_atom": 99}, "structure": {"cell": {"a": 8.39, "c": 3.936}, "sites": [["Pt", "8h", 0.3345, 0.3345, 0], ["Pt", "8i", 0.3317, 0, 0], ["As", "2a", 0, 0, 0]], "relaxed_in": "r²SCAN", "before_relaxation": {"source": "a calculated one from the Alexandria database", "space_group": "I4/mmm", "cell": {"a": 8.469, "c": 3.966}, "sites": [["Pt", "8h", 0.3344, 0.3344, 0], ["Pt", "8i", 0.3319, 0, 0], ["As", "2a", 0, 0, 0]]}}, "notes_on_the_results": {"notes": ["No lower state came from starting with parallel or opposed spins."]}, "run_times": {"relaxation_and_ground_state": ["The learned potential PET-MAD, first guess at the structure, which DFT may not use (9 atoms): 17 s on 4 vCPUs (AMD EPYC).", "Our DFT code, r²SCAN single point, 7 runs (9 atoms): from 10 s (320 k-points, light settings) to 25 s (648 k-points) on 4 vCPUs (Intel Xeon), summing to 2.2 min.", "Our DFT code, r²SCAN single point, 5 runs (spin-polarised, light settings): from 9 s (18 atoms, 160 k-points) to 16 s (9 atoms, 320 k-points) on 16 vCPUs (Intel Xeon), summing to 66 s.", "Our DFT code, r²SCAN relaxation (9 atoms, 320 k-points, 5 steps): 25 s on 4 vCPUs (Intel Xeon).", "Our DFT code, r²SCAN relaxation (9 atoms, 648 k-points, 4 steps): 12 s on 16 vCPUs (Intel Xeon).", "Our DFT code, r²SCAN single point with band energies (9 atoms, 320 k-points, bands at 159 k-points): 10 s on 16 vCPUs (Intel Xeon).", "Our DFT code, r²SCAN single point with density of states (9 atoms, 192 k-points, 1,536-point k-mesh for the density of states): 22 s on 4 vCPUs (Intel Xeon).", "Our DFT code, r²SCAN+SOC single point with density of states (9 atoms, 192 k-points, 1,536-point k-mesh for the density of states): 30 s on 16 vCPUs (Intel Xeon).", "Together these used 44 vCPU-minutes."]}}